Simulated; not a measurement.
{"title": "HF replacing OH on (*NH)₂(*O)Si(OH), with a neighbouring group of the surface as the proton's relay, on amorphous Si₂N₂O with 1.7 NH₂, 3.4 OH and 3.4 NH per nm², at site 1", "sort": "exchange of an end group", "process": "chemical etching, by neutral molecules or atoms in a vacuum, with no ions, light or solvent", "equation": "(*NH)₂(*O)Si(OH) + HF(g) → (*NH)₂(*O)SiF + H₂O(g)", "notation": "A star marks an atom that is bound to the rest of the solid, a dot a dangling bond, and (g) one molecule or atom in the gas.", "surface": "amorphous Si₂N₂O with 1.7 NH₂, 3.4 OH and 3.4 NH per nm². The values are those of this slab's site 1 alone, and a glass's other sites can differ widely, even with the same formula.", "molecules": ["HF, hydrogen fluoride"], "series": [{"series": "A molecule breaks one of a surface atom's bonds (the etchant: HF; the surface: amorphous Si₂N₂O with 1.7 NH₂, 3.4 OH and 3.4 NH per nm²; the site: 1; the bond: to OH; the atom's end groups: (OH); the atom's bonds to the solid: 3)", "what_changes": "the proton's relay", "here": "a group of the surface"}, {"series": "A molecule breaks one of a surface atom's bonds (the etchant: HF; the proton's relay: a group of the surface; the atom's end groups: (OH); the atom's bonds to the solid: 3; the kind of bond: an end group's)", "what_changes": "the surface and its site", "here": "amorphous Si₂N₂O with 1.7 NH₂, 3.4 OH and 3.4 NH per nm²; site 1; (*NH)₂(*O)Si(OH); bond to OH"}], "method": {"slab": "The slab was cut from a glass that learned NEP potentials quenched from the melt, and that r²SCAN+rVV10 relaxed to zero stress. Its lower part is held, and the cut bonds there are capped with H. The learned PET-MAD-S 1.6 annealed both the glass and the slab's top, and r²SCAN+rVV10 then chose among several forms. For this record DFT relaxed all but the 43 held atoms of the slab's 115 (Si₃₅N₃₈H₂₄O₁₈), in a periodic cell of 10.92 by 10.79 Å at 90° (1.18 nm²) that is 25 Å high. The cell's sides and the held atoms' places were set beforehand, with our DFT code, another plane-wave PAW code.", "dft": "Plane-wave PAW DFT in VASP 6.6.1, with a cutoff of 500 eV, the Γ point alone, Gaussian smearing of 0.01 eV and a dipole correction. Each gas is one molecule in a box, at the same cutoff. The PAW datasets are VASP's F_GW_new, H_GW, N_GW_new, O_GW_new and Si, whose projectors are applied in real space on slabs. Structures were converged on r²SCAN+rVV10's own forces, to 0.03 eV/Å unless a doubt says otherwise, by our optimiser, in which a learned potential only chooses the next point. Each energy is then a single point from a fresh start, with its total moment held at a whole number. Where a closed shell on a slab had orbitals that polarise easily, or a narrow gap, a start with opposed moments was tried too, and a triplet if that won, if the gap was narrow or, in r²SCAN+rVV10, if one atom had filled and empty levels close together. A molecule with a small gap was tried at other total moments. Other methods began from r²SCAN+rVV10's moments, and on a slab kept an open shell's total. The lowest state is given, and that search can miss a lower one. The values in HSE06-D3(BJ), rev-vdW-DF2 and RPBE are such single points on r²SCAN+rVV10's structures, and not those methods' own minima or saddles. RPBE has no dispersion term, so can put a state that dispersion binds, as it does a large adsorbed molecule, far too high. Short launches in RPBE start each run, seed its spins, and print the charges of r²SCAN+rVV10's orbitals, which they then hold still. Their energies and forces, of which VASP can warn, aren't used. HSE06's exact exchange is on VASP's coarser grid (PRECFOCK = Fast), which by an estimate puts about 1% of such cases off by 0.02 to 0.05 eV, or over 10% of a small value.", "search": "Paths were searched with the potential PET-MAD (PET-MAD-S 1.6, learned from r²SCAN without spin), with D3(BJ) added. From 1 choice of reacting atoms it relaxed 240 poses with the bonds half made, tried to climb from 1 of them to saddles, and drove the bonds from 78 other starts, and found 0 paths. A path, or another reaction altogether, may exist. Beside those counts, a second search from 21 new starts, with another learned potential, offered DFT no further path. The lowest product was also sought by a second search, from new starts. Products were only sought at the bonds that have a relay nearby.", "zero_point_terms": "They are harmonic, from the vibrations of 14 atoms at and around the reacting bonds, with all the others held. DFT's are from central differences of 0.03 Å, which soften the turning of an X–H, so that a free H₂'s or HF's reads up to about 200i cm⁻¹. "}, "known_errors": ["Where 17 saddles from the same search were set against experiments, mostly for small molecules on silicon and metals, r²SCAN+rVV10's energy from the gas was off by 0.38 eV on average (70% of their mean size), and too low in 16. Against seven measured activation energies of eliminations from silanes, halodisilanes and germanes in the gas, r²SCAN+rVV10 with zero-point terms was off by 0.18 eV on average (8%), and missed our mark on the changes between like reactions (0.28 eV off, or about 100% of their mean size). On those molecules ωB97M-V (7%) and CCSD(T) (5%) met our marks. The highest step of one atom's removal didn't predict the measured activation energies of eight whole etches of Si and SiO₂, and missed our mark. Three of those, all by halogens or their atoms, had a stage for which no path to a stable product was found, and the other five were off by 0.8 eV on average (about 80%). These checks, and any counts of repeated searches, are from calculations in our DFT code, another code. The quickest 26 of 28 steps that were searched afresh in both codes had the same sort of outcome, though in one a search found only a part of the path. Their r²SCAN+rVV10 barriers and other energies differed by a mean 0.018 eV (under 2%), and by at most 0.05 eV but for two reaction energies (0.13 and 0.28 eV), whose searches probably found different products. The other 2 weren't compared.", "In a random 44 steps with a whole barrier, a harder search from another seed moved that by a mean 0.04 eV (3%), and lowered no highest saddle by over 0.05 eV, but in two it found only a barrier 0.3 or 0.5 eV (5 or 48%) higher. Of eight with a partial or stray path, it lowered one by 1.05 eV (75% of those barriers' mean). Of 11 with no barrier, it gave a saddle in one. ", "Energies are electronic ones, extrapolated to no smearing, with no zero-point, thermal or entropy terms and no spin–orbit coupling. They hold for this slab and coverage, and the slab's size wasn't varied for this case."], "doubts": ["This is one patch of 1.2 nm² of one glass, whose sites differ from each other and from other patches'. Its top has tetrahedra that share an edge, which may be unusually reactive."], "reacting_bonds": {"mechanism_searched": "The reacting Si atom gains F, and the O atom from which it parts gains H. The proton goes by way of a neighbouring group of the surface, which takes it and gives up one of its own.", "where_the_product's_search_began": "by a relay", "bonds_to_form": ["Si82–F116", "N83–H117", "O111–H100"], "bonds_to_break": ["F116–H117", "N83–H100", "Si82–O111"]}, "outcome": "No path for this step was found, so the barrier is unknown. The search ended thus: “The search with the potential found no path.” The product is the lowest that a separate search with the potential found, relaxed by DFT.", "values": [{"quantity": "barrier", "definition": "No path was found.", "eV": null}, {"quantity": "reaction energy", "definition": "The energy of the products apart less that of the reactants apart. It's negative where the step releases energy.", "eV": {"r²SCAN+rVV10": -0.28, "HSE06-D3(BJ)": -0.24, "rev-vdW-DF2": -0.25, "RPBE": -0.38}, "agreement": "The slab's 3 methods with dispersion agree on the sign, and span 0.04 eV, or 14% of r²SCAN+rVV10's value. RPBE, without dispersion, has the same sign as r²SCAN+rVV10.", "zero_point_term_to_add_eV": {"r²SCAN+rVV10": 0.01}}], "states": {"about": "All of these are r²SCAN+rVV10's, unless a key names another method. An atom's number is its place in the cell, and a bonded neighbour is any atom within about 1.3 times the sum of the covalent radii, which at a saddle can be a mere contact. Stiff vibrations are the harmonic ones above 1300 cm⁻¹, of the atoms around the reacting bonds alone. A slab's gap and edges are those of the whole thin slab at its k-points, surface states and underside included, so they aren't the material's own. Where a molecule has no bound empty level, its LUMO is a state of its box. The dipole is the whole cell's, and is positive where its positive end is on top. Bader's charges are from VASP's smooth valence density, in basins that critic2 found, and in tests lay up to 0.23 e from those of our DFT code (about 6% of Si's, and 10% of H's). ", "in_order": [{"state": "the surface before the step", "is": "a minimum", "lengths_Å": {"O111–H100": 4.27, "N83–H100": 1.02, "Si82–O111": 1.62}, "stiff_vibrations_per_cm": [3511, 3524, 3574, 3582], "bonded_neighbours_Å": {"Si82": "O111 1.62, O69 1.66, N85 1.70, N81 1.73", "N83": "H100 1.02, Si72 1.71, Si80 1.72", "H100": "N83 1.02", "O111": "H112 0.97, Si82 1.62"}, "bader_charges_e": {"Si82": 3.17, "N83": -1.99, "H100": 0.47, "O111": -1.5}, "gap_eV": {"r²SCAN+rVV10": 4.44, "HSE06-D3(BJ)": 5.19}, "band_edges_from_the_vacuum_eV": {"r²SCAN+rVV10": {"highest_filled": -5.58, "lowest_empty": -1.14}, "HSE06-D3(BJ)": {"highest_filled": -6.25, "lowest_empty": -1.06}}, "dipole_e_Å": -0.11}, {"state": "the arriving gas", "is": "a molecule of HF", "lengths_Å": {"F116–H117": 0.92}, "stiff_vibrations_per_cm": [4055], "bonded_neighbours_Å": {"F116": "H117 0.92", "H117": "F116 0.92"}, "bader_charges_e": {"F116": -0.77, "H117": 0.77}, "homo_lumo_gap_eV": {"r²SCAN+rVV10": 9.72, "HSE06-D3(BJ)": 10.73}}, {"state": "the surface after the step", "is": "a minimum", "lengths_Å": {"Si82–F116": 1.59, "N83–H117": 1.02, "F116–H117": 4.29}, "stiff_vibrations_per_cm": [3517, 3521, 3563], "bonded_neighbours_Å": {"Si82": "F116 1.59, O69 1.64, N85 1.69, N81 1.71", "N83": "H117 1.02, Si72 1.71, Si80 1.72", "F116": "Si82 1.59", "H117": "N83 1.02"}, "bader_charges_e": {"Si82": 3.19, "N83": -1.99, "F116": -0.85, "H117": 0.47}, "gap_eV": {"r²SCAN+rVV10": 4.44, "HSE06-D3(BJ)": 5.19}, "band_edges_from_the_vacuum_eV": {"r²SCAN+rVV10": {"highest_filled": -5.53, "lowest_empty": -1.09}, "HSE06-D3(BJ)": {"highest_filled": -6.2, "lowest_empty": -1.01}}, "dipole_e_Å": -0.08}, {"state": "the leaving gas", "is": "a molecule of H₂O", "lengths_Å": {"O111–H100": 0.96}, "stiff_vibrations_per_cm": [1629, 3781, 3884], "bonded_neighbours_Å": {"H100": "O111 0.96", "O111": "H112 0.96, H100 0.96"}, "bader_charges_e": {"H100": 0.61, "O111": -1.22}, "homo_lumo_gap_eV": {"r²SCAN+rVV10": 7.2, "HSE06-D3(BJ)": 7.95}}]}, "structures": {"about": "Positions in Å of the reacting groups and the atoms that hold them, with the vacuum along +z. The minima and saddles are r²SCAN+rVV10's. The slab is periodic in its plane, so two bonded atoms may be printed a cell apart.", "the surface before the step": "O69 3.17 4.82 14.10; Si72 3.24 1.13 14.42; Si80 0.33 0.87 15.23; N81 0.60 4.57 15.15; Si82 2.24 5.01 15.46; N83 2.01 0.67 15.52; N85 2.35 6.68 15.78; H100 2.21 -0.05 16.20; O111 2.82 4.14 16.71; H112 3.34 3.37 16.42", "the surface after the step": "O69 3.20 4.81 14.14; Si72 3.25 1.13 14.42; Si80 0.34 0.87 15.23; N81 0.60 4.56 15.15; Si82 2.22 5.04 15.44; N83 2.02 0.67 15.52; N85 2.34 6.69 15.78; F116 2.74 4.21 16.69; H117 2.23 -0.02 16.23"}, "run_times": ["search for the step's paths with the learned potential PET-MAD and D3(BJ), 2 runs (117 atoms): 14,419 to 17,182 s each on 16 vCPUs (AMD EPYC).", "starts for a second search with the learned potential PET-MAD and D3(BJ), 2 runs (117 atoms): 596 to 641 s each on 8 vCPUs (AMD EPYC).", "searches for saddles and their ends with a learned potential, and not DFT, 2 runs (117 atoms): 168 to 262 s each on one shared H100.", "search for the lowest product with the learned potential PET-MAD and D3(BJ), 2 runs (117 atoms): 263 to 859 s each on 16 vCPUs (AMD EPYC).", "r²SCAN+rVV10 relaxation in VASP, with the learned potential PET-MAD choosing the steps, 6 runs (114 to 115 atoms): 258 to 487 s each on 32 vCPUs (AMD EPYC, Intel Xeon).", "r²SCAN+rVV10 single point in VASP, after a rough start in RPBE, 6 runs (114 to 115 atoms): 182 to 367 s each on 32 vCPUs (AMD EPYC).", "r²SCAN+rVV10 relaxation of a molecule in VASP, with the learned potential PET-MAD choosing the steps, 2 runs (2 to 3 atoms): 112 to 121 s each on 8 vCPUs (AMD EPYC, Intel Xeon).", "r²SCAN+rVV10 single point of a molecule in VASP, after a rough start in RPBE, 2 runs (2 to 3 atoms): 91 to 94 s each on 8 vCPUs (AMD EPYC).", "first guesses at the step's saddles with the learned potential PET-MAD and D3(BJ) (117 atoms): 427 s on 16 vCPUs (AMD EPYC).", "relaxations with a learned potential, and not DFT (114 atoms): 20 s on one shared H100.", "checks of the proposed structures with the learned potential PET-MAD and D3(BJ) (117 atoms): 44 s on 8 vCPUs (Intel Xeon).", "rev-vdW-DF2 single point of a molecule in VASP, after a rough start in RPBE, 2 runs (2 to 3 atoms): 31 to 34 s each on 8 vCPUs (AMD EPYC).", "RPBE single point of a molecule in VASP, after a rough start in RPBE, 2 runs (2 to 3 atoms): 17 to 20 s each on 8 vCPUs (AMD EPYC).", "HSE06-D3(BJ) single point of a molecule in VASP, after a rough start in RPBE, 2 runs (2 to 3 atoms): 26 to 30 s each on 8 vCPUs (AMD EPYC).", "rev-vdW-DF2 single point in VASP, after a rough start in RPBE, 2 runs (114 to 115 atoms): 181 to 183 s each on 16 vCPUs (AMD EPYC).", "RPBE single point in VASP, after a rough start in RPBE, 2 runs (114 to 115 atoms): 131 to 136 s each on 16 vCPUs (Intel Xeon).", "HSE06-D3(BJ) single point in VASP, after a rough start in RPBE, 2 runs (114 to 115 atoms): 270 to 298 s each on 32 vCPUs (AMD EPYC).", "r²SCAN+rVV10 force constants by finite differences in VASP, 2 runs (114 to 115 atoms): 4,622 to 5,415 s each on 32 vCPUs (AMD EPYC).", "r²SCAN+rVV10 force constants by finite differences in VASP, 2 runs (2 to 3 atoms): 263 to 410 s each on 8 vCPUs (AMD EPYC)."]}